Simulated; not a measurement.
{"material": "perovskite BaTiO₃ with 1 Bi for Ba and 1 Sc for Ti in 8 formula units, with its cations in a quasi-random order, stress-free", "wanted": "its permittivity, soft modes and gap, as a capacitor's dielectric", "series": ["perovskite ATiO₃ with 1 Bi for A and 1 Sc for Ti in 8 formula units, with its cations in a quasi-random order, stress-free: A changes", "perovskite BaTiO₃ with 1 M for Ba and 1 Sc for Ti in 8 formula units, with its cations in a quasi-random order, stress-free: M changes", "perovskite BaTiO₃ with n times 1 Bi for Ba and 1 Sc for Ti, with its cations in a quasi-random order, stress-free: the share changes"], "method": "Plane-wave PAW DFT in VASP 6.6.1 (a patched build, r10 and r13), at 0 K and without spin, in a neutral periodic cell, Ba₇BiTi₇ScO₂₄. It has a cutoff of 600 eV, mostly the GW potentials, a correction for Pulay stress, and 8 k-points, moved a quarter of a step off Γ. Its cations' order is the one in that cell whose pair correlations are nearest to a random alloy's. The learned potential PET-MAD searched for distortions from 34 shaken starts, and PBEsol relaxed its lowest 3 minima and went on from the lowest. Each functional relaxed the atoms and the lattice itself, and went on downhill wherever a vibration at Γ was unstable, alone or with a strain, whose stiffness was taken from the learned potential. So only distortions with this cell's period were tried. Force constants are by central differences: along all 117 directions in PBEsol, and along the soft and polar ones (13 in r²SCAN+rVV10 and 13 in the LDA) in the others, with PBEsol's between the rest. Optical permittivities and Born charges are by perturbation theory, which VASP doesn't have for meta-GGAs. So each permittivity that is labelled r²SCAN+rVV10 has that functional's structure and forces, but PBEsol's optical part and Born charges on that structure. For fields of 1 MV/cm, the atoms are relaxed at fixed strain under the field's forces on their zero-field Born charges, with the symmetry that the field leaves. Gaps are on a finer mesh through Γ. A hybrid's is for the r²SCAN+rVV10 structure, as PBEsol's gap there plus the hybrid's change from it on a coarse mesh. The dielectric-dependent hybrid is PBE0 with its share of exact exchange set to 1 over PBEsol's mean optical permittivity there.", "definitions": "Permittivities are relative and at fixed strain, for one domain with classical ions at 0 K, and have no part from moving walls, hopping defects or carriers. a, b and c are the conventional axes of the ideal perovskite structure, as this cell deforms them. Where it shears them, values along a, b and c are along the three perpendicular directions that lie nearest to them. A mean is a third of the trace. A numerical range is for every force constant being 0.1 eV/Å² stiffer or softer, and a permittivity is given as over a value where a direction that carries a dipole is too flat to resolve. The permittivity between two fields is the change in electric displacement over the change in field, each applied to the relaxed cell. An axis's soft mode is the lowest transverse vibration that gives at least a tenth of the ions' permittivity along it, or else the one that gives most. Where several give about a tenth, a slight change in the forces can change which that is. A negative frequency is an imaginary one. A polar distortion is one that allows a polarisation which the ions on their ideal sites wouldn't, and may be only a dopant's off-centring. Shifts are from the nearest ideal sites, less the anions' mean shift. Their polarisation has no part from the electrons, and includes that of the atoms that move around a dopant or vacancy, which isn't ferroelectricity. Space groups hold within 0.012 Å, and coordinations are Hoppe's effective ones. A cell's framework is the bonds of the cations on Ti's sites, up to 1.3 times each one's mean length. The cell counts as its phase while it keeps most of the ideal framework's bonds, gains few others, and keeps roughly its shape, so it may be tilted, distorted, or rebuilt around a dopant.", "known_errors": ["Against measurements, where the first method is judged by marks that were set beforehand. In these checks alone, a cell with any polar distortion counts as having a 1/ε of 0, since none of the measured crystals is ferroelectric.", "1/ε of titanates and KTaO₃ at room temperature, in r²SCAN+rVV10, PBEsol and the LDA: 5 values are off by a mean 46%, 61% and 32%, or with signs −43%, −61% and −12% (mark 20%). That misses. Scored again afterwards, with each polar cell's own permittivity: 5 values are off by a mean 36%, 42% and 32%, or with signs −33%, −41% and −12%.", "1/ε of rutile, titanates and BaZrO₃ under 50 K, in r²SCAN+rVV10, PBEsol and the LDA: 6 values are off by a mean 32%, 49% and 31%, or with signs −27%, −49% and −2.7% (mark 20%). That misses.", "1/ε between undoped oxides or their axes, in r²SCAN+rVV10, PBEsol and the LDA: 20 changes are off by 23%, 24% and 26% of their mean size (mark 50%); the sign is right in 20, 20 and 20 of 20 (mark 80%). That passes. Scored again afterwards, with each polar cell's own permittivity: 20 changes are off by 24%, 26% and 26% of their mean size; the sign is right in 20, 19 and 20 of 20.", "1/ε with doping or alloying, in rutile, perovskites and MgO, where Al in rutile has only a sign, in r²SCAN+rVV10, PBEsol and the LDA: 7 changes are off by 132%, 122% and 136% of their mean size (mark 50%); the sign is right in 8, 5 and 7 of 10 (mark 80%). That misses. Scored again afterwards, with each polar cell's own permittivity: 7 changes are off by 62%, 72% and 63% of their mean size; the sign is right in 8, 6 and 7 of 10.", "Whether a crystal, alloy or strained film is ferroelectric when cold, in r²SCAN+rVV10, PBEsol and the LDA: it's right in 17, 15 and 17 of 19 (mark 80%). That passes.", "SrTiO₃'s permittivity between ±1 MV/cm at room temperature, from a fit that is probably extrapolated, and which of two directions in rutile a field lowers more, in r²SCAN+rVV10, PBEsol and the LDA: 1 value is off by 39%, 54% and 17%, or with signs 39%, 54% and 17% (mark 30%); the sign is right in 1, 1 and 1 of 1 (mark 100%). That misses.", "Undoped oxides' soft modes at room temperature, in r²SCAN+rVV10, PBEsol and the LDA: 11 values are off by a mean 17%, 27% and 15%, or with signs −14%, −27% and −9% (mark 15%). That misses.", "Undoped oxides' lattice constants at room temperature, in r²SCAN+rVV10, PBEsol and the LDA: 12 values are off by a mean 0.2%, 0.3% and 1.2%, or with signs −0.2%, −0.3% and −1.2% (mark 0.5%). That passes.", "Undoped oxides' optical permittivity, which for the first method is PBEsol's on its structure, in r²SCAN+rVV10, PBEsol and the LDA: 7 values are off by a mean 15%, 16% and 15%, or with signs 15%, 16% and 15% (mark 10%). That misses.", "Undoped oxides' gaps, mostly optical ones, in HSE06, the dielectric-dependent hybrid, r²SCAN+rVV10, PBEsol and the LDA: 18 values are off by a mean 8%, 6%, 29%, 42% and 40%, or with signs −2.6%, 3.0%, −29%, −42% and −40% (mark 10%); 11 changes are off by 38%, 20%, 38%, 48% and 43% of their mean size (mark 50%); the sign is right in 10, 11, 10, 9 and 10 of 11 (mark 80%). That passes.", "A ferroelectric cell's permittivity is that of one frozen domain. So a dopant or strain that makes it more polar can lower it here, and yet raise it at room temperature, by bringing the Curie point nearer. No such permittivity has a check against measurements.", "A finer k-mesh moved a soft mode's force constant by up to 0.1 eV/Å² in rutile, anatase and SrTiO₃, which is about 3% of a permittivity of 100, and 30% of one of 1,000. Equivalent axes can differ by as much. Four cases were repeated whole on finer meshes, which moved their gaps by under 1%.", "In the first 63 repeats in Quantum ESPRESSO, with other potentials, PBEsol's 1/ε differed by a median 3%. Soft crystals differed more: KTaO₃'s permittivity was about 330 here and 2,500 there, and BaO's 109 and 75.", "A doped cell is one arrangement, and not an average over them. So the arrangement, and the cell's shape, can decide the sign of a change, and of a trend with the share.", "The learned potential slightly favours polar forms. Of the first 135 cells that were searched again from another seed, two ended lower, by 1 and 4 meV per formula unit. "], "doubts": ["Some of these results are doubtful; see the notes after them."], "static_permittivity_along_a_b_c": {"r²SCAN+rVV10": [42.2, 42.2, 42.2], "PBEsol": [50.6, 50.6, 50.6], "LDA": [64.7, 64.7, 64.7]}, "mean_static_permittivity": {"r²SCAN+rVV10": 42.2, "PBEsol": 50.6, "LDA": 64.7}, "principal_static_permittivities": {"r²SCAN+rVV10": [24.4, 51.1, 51.1], "PBEsol": [27.2, 62.4, 62.4], "LDA": [31.6, 81.2, 81.2]}, "optical_permittivity_along_a_b_c": {"PBEsol on the r²SCAN+rVV10 structure": [5.79, 5.79, 5.79], "PBEsol": [5.84, 5.84, 5.84], "LDA": [6.01, 6.01, 6.01]}, "along c (the most polarisable axis in PBEsol)": {"static_permittivity's_numerical_range": {"r²SCAN+rVV10": [40.8, 43.9], "PBEsol": [47.9, 54.5], "LDA": [60.0, 71.7]}, "permittivity_between_fields_of_±1_MV_per_cm": {"r²SCAN+rVV10": 42.9, "PBEsol": 52.4, "LDA": 72.1}, "polarisation_gained_in_each_field_uC_per_cm2": {"r²SCAN+rVV10": [3.96, 3.46], "PBEsol": [4.96, 4.15], "LDA": [7.47, 5.12]}, "energy_stored_in_each_field_J_per_cm3": {"r²SCAN+rVV10": [2.04, 1.71], "PBEsol": [2.59, 2.03], "LDA": [4.2, 2.48]}}, "soft_mode_along_a_b_c_per_cm": {"r²SCAN+rVV10": [49, 49, 49], "PBEsol": [40, 40, 40], "LDA": [37, 37, 37]}, "its_share_of_the_ions'_permittivity": {"r²SCAN+rVV10": [0.21, 0.21, 0.21], "PBEsol": [0.28, 0.28, 0.28], "LDA": [0.35, 0.35, 0.35]}, "the_cell's_lowest_and_highest_optical_vibration_per_cm": {"PBEsol": [40, 777]}, "gap_eV": {"r²SCAN+rVV10": 3.0, "PBEsol": 2.57, "LDA": 2.43, "HSE06": 4.13, "dielectric-dependent hybrid": 4.17}, "dielectric-dependent_hybrid's_share_of_exact_exchange": 0.173, "space_group": {"r²SCAN+rVV10": "R3m, whose arrangement is itself polar", "PBEsol": "R3m, whose arrangement is itself polar", "LDA": "R3m, whose arrangement is itself polar"}, "a_b_c_A": {"r²SCAN+rVV10": [4.02, 4.02, 4.02], "PBEsol": [4.006, 4.006, 4.006], "LDA": [3.965, 3.965, 3.965]}, "angles_deg": {"r²SCAN+rVV10": [89.7, 90.3, 90.3], "PBEsol": [89.7, 90.3, 90.3], "LDA": [89.8, 90.2, 90.2]}, "volume_per_formula_unit_A3": {"r²SCAN+rVV10": 64.96, "PBEsol": 64.3, "LDA": 62.31}, "mean_polar_shift_of_Ti_along_a_b_c_A": {"r²SCAN+rVV10": [0.112, -0.112, -0.112], "PBEsol": [0.11, -0.11, -0.11], "LDA": [0.095, -0.095, -0.095]}, "polarisation_of_the_ions'_shifts_by_formal_charges_uC_per_cm2": {"r²SCAN+rVV10": 29.0, "PBEsol": 29.0, "LDA": 26.0}, "mean_angle_at_the_anions_that_join_octahedra_deg": {"r²SCAN+rVV10": 171.0, "PBEsol": 171.0, "LDA": 172.0}, "what_explains_them_in_r²SCAN+rVV10": {"by_element": {"Ba": {"mean_bond_A": 2.841, "shortest_bond_A": 2.729, "coordination": 11.7, "largest_shift_A": 0.17, "mean_PBEsol_born_charge_along_a_b_c_e": [2.82, 2.82, 2.82]}, "Bi": {"mean_bond_A": 2.324, "shortest_bond_A": 2.248, "coordination": 4.1, "largest_shift_A": 0.58, "mean_PBEsol_born_charge_along_a_b_c_e": [4.43, 4.43, 4.43]}, "Ti": {"mean_bond_A": 1.937, "shortest_bond_A": 1.849, "coordination": 5.0, "largest_shift_A": 0.25, "mean_PBEsol_born_charge_along_a_b_c_e": [5.87, 5.87, 5.87]}, "Sc": {"mean_bond_A": 2.085, "shortest_bond_A": 2.034, "coordination": 5.8, "largest_shift_A": 0.17, "mean_PBEsol_born_charge_along_a_b_c_e": [4.69, 4.69, 4.69]}, "O": {"largest_shift_A": 0.16, "mean_PBEsol_born_charge_along_a_b_c_e": [-2.92, -2.92, -2.92]}}, "framework's_bonds": {"ideal": 48, "lost": 0, "new": 0}, "valence_edge": {"over_the_mean_potential_at_the_oxygen_cores_eV": 122.05, "elements'_shares": {"O": 0.99}}, "conduction_edge": {"over_the_mean_potential_at_the_oxygen_cores_eV": 125.05, "elements'_shares": {"Ti": 0.87, "O": 0.11}}}, "changes": {"from": "perovskite BaTiO₃, stress-free", "1000 over the mean static permittivity": {"r²SCAN+rVV10": 3.2, "PBEsol": 1.8, "LDA": 4.3, "methods_agree_on_the_sign": "yes"}, "the permittivity between fields of ±1 MV/cm along the most polarisable axis": {"r²SCAN+rVV10": -10.5, "PBEsol": -14.0, "LDA": -186.9, "methods_agree_on_the_sign": "yes"}, "the gap, in eV": {"r²SCAN+rVV10": 0.25, "PBEsol": 0.25, "LDA": 0.3, "HSE06": 0.26, "dielectric-dependent hybrid": 0.29, "methods_agree_on_the_sign": "yes"}}, "r²SCAN+rVV10_structure": {"cell_A": [[8.04, -0.021, -0.021], [-0.021, 8.04, 0.021], [-0.021, 0.021, 8.04]], "fractional_positions": {"Ba": "0.0010 0.9990 0.9924; 0.9994 0.4955 0.9955; 0.0010 0.4924 0.4990; 0.5045 0.0006 0.9955; 0.5076 0.9990 0.4990; 0.5065 0.4935 0.9935; 0.5045 0.4955 0.5006", "Bi": "0.0361 0.9639 0.4639", "Ti": "0.2603 0.2545 0.2397; 0.2561 0.2372 0.7372; 0.2603 0.7397 0.7545; 0.7628 0.2372 0.2439; 0.7623 0.2377 0.7377; 0.7455 0.7397 0.2397; 0.7628 0.7439 0.7372", "Sc": "0.2566 0.7434 0.2434", "O": "0.2469 0.2485 0.0080; 0.9923 0.2498 0.2554; 0.2310 0.0093 0.2690; 0.2446 0.2498 0.5077; 0.9925 0.2561 0.7561; 0.2446 0.0077 0.7498; 0.2453 0.7547 0.9909; 0.9907 0.7690 0.2690; 0.2453 0.4909 0.2547; 0.2310 0.7690 0.5093; 0.9923 0.7554 0.7498; 0.2469 0.5080 0.7485; 0.7472 0.2528 0.0093; 0.4920 0.2485 0.2531; 0.7502 0.0077 0.2554; 0.7439 0.2561 0.5075; 0.4907 0.2528 0.7528; 0.7439 0.0075 0.7561; 0.7515 0.7531 0.0080; 0.5091 0.7547 0.2547; 0.7515 0.5080 0.2531; 0.7502 0.7554 0.5077; 0.4920 0.7531 0.7485; 0.7472 0.5093 0.7528"}}, "notes_on_the_results": {"doubts": ["In r²SCAN+rVV10, PBEsol and the LDA the cell is polar, so its permittivity may be a frozen ferroelectric's, and far from that at room temperature."]}, "run_times": ["a search with the learned potential PET-MAD, 3 runs (20 to 40 atoms): 81 to 259 s each on 16 vCPUs (AMD EPYC).", "PBEsol relaxation in VASP, 4 runs (40 atoms): 289 to 719 s each on 32 vCPUs (AMD EPYC, Intel Xeon).", "PBEsol forces on displaced atoms in VASP, 3 runs (40 atoms): 1,745 to 2,982 s each on 32 vCPUs (AMD EPYC, Intel Xeon).", "r²SCAN+rVV10 relaxation in VASP (40 atoms): 2,284 s on 32 vCPUs (AMD EPYC).", "PBEsol permittivity and Born charges by perturbation theory in VASP, 2 runs (40 atoms): 2,316 to 3,119 s each on 32 vCPUs (AMD EPYC, Intel Xeon).", "r²SCAN+rVV10 forces on displaced atoms in VASP, 2 runs (40 atoms): 1,131 to 1,334 s each on 32 vCPUs (AMD EPYC, Intel Xeon).", "LDA relaxation in VASP (40 atoms): 485 s on 32 vCPUs (Intel Xeon).", "LDA forces on displaced atoms in VASP (40 atoms): 1,098 s on 32 vCPUs (AMD EPYC).", "r²SCAN+rVV10 relaxation under constant forces in VASP, 2 runs (40 atoms): 1,665 to 2,096 s each on 32 vCPUs (AMD EPYC).", "r²SCAN+rVV10 levels on a fine mesh in VASP (40 atoms): 1,152 s on 32 vCPUs (AMD EPYC).", "PBEsol relaxation under constant forces in VASP, 2 runs (40 atoms): 518 to 923 s each on 32 vCPUs (AMD EPYC, Intel Xeon).", "PBEsol levels on a fine mesh in VASP, 2 runs (40 atoms): 780 to 1,181 s each on 32 vCPUs (AMD EPYC, Intel Xeon).", "LDA permittivity and Born charges by perturbation theory in VASP (40 atoms): 2,943 s on 32 vCPUs (AMD EPYC).", "LDA relaxation under constant forces in VASP, 2 runs (40 atoms): 534 to 667 s each on 32 vCPUs (Intel Xeon).", "LDA levels on a fine mesh in VASP (40 atoms): 523 s on 32 vCPUs (Intel Xeon).", "HSE06 single point in VASP, 3 runs (20 to 40 atoms): 410 to 1,101 s each on 32 vCPUs (AMD EPYC, Intel Xeon).", "dielectric-dependent hybrid single point in VASP (40 atoms): 796 s on 32 vCPUs (AMD EPYC).", "PBEsol relaxation in VASP, 9 runs (20 atoms): 127 to 335 s each on 16 vCPUs (AMD EPYC, Intel Xeon).", "PBEsol forces on displaced atoms in VASP, 6 runs (20 atoms): 767 to 1,398 s each on 16 vCPUs (AMD EPYC, Intel Xeon).", "r²SCAN+rVV10 relaxation in VASP, 4 runs (20 atoms): 628 to 1,327 s each on 16 vCPUs (AMD EPYC, Intel Xeon).", "PBEsol permittivity and Born charges by perturbation theory in VASP, 3 runs (20 atoms): 1,120 to 1,211 s each on 16 vCPUs (AMD EPYC, Intel Xeon).", "r²SCAN+rVV10 forces on displaced atoms in VASP, 4 runs (20 atoms): 716 to 1,034 s each on 16 vCPUs (AMD EPYC, Intel Xeon).", "LDA relaxation in VASP, 5 runs (20 atoms): 139 to 851 s each on 16 vCPUs (AMD EPYC, Intel Xeon).", "LDA forces on displaced atoms in VASP, 4 runs (20 atoms): 486 to 638 s each on 16 vCPUs (AMD EPYC).", "PBEsol levels on a fine mesh in VASP, 2 runs (20 atoms): 255 to 291 s each on 16 vCPUs (AMD EPYC)."]}